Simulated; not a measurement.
{"material": "amorphous SiO₂/largely crystalline HfO₂ with an oxide layer of 50% B and 50% Ba, at 10.9×10¹⁴ cations/cm²", "family": "thinner and thicker dipole layers between amorphous silica and largely crystalline hafnia", "design": {"dopant": "B", "codopant": "Ba", "share": 50, "cations": 12}, "added_cations_1e14_per_cm2": {"B": 5.44, "Ba": 5.44}, "method": "Learned potentials made this structure. NEP89 quenched the two films, and PET-MAD relaxed them, and then, with every mass set to 25 u, melted the middle of the stack at 5000 K, held it at 3200 K for 4.5 ps, cooled it to 1400 K in 9 ps and then to 100 K, and relaxed it. r²SCAN at 500 eV (PAW, Γ point, dipole correction) then relaxed it for up to 12 steps, towards 0.12 eV/Å. Atoms tagged 0 stayed where the potentials put them, and those tagged 2 moved as one body. The undoped stacks' and crystalline oxides' values were calculated beforehand in the DFT code, with the same PAW files. A threshold shift is the vacuum step of a blank, which is the same stack with a layer of HfO₂, less this stack's. The blank's layer has as many cations as this one. What HSE06 adds to the blank is taken from a blank with eight. No cell was tested for whether bonds still join the silica to the hafnia.", "check_against_measurements": "At this dose the method failed its check. With La, Al and Y, mean shifts from the blank were 0.37 V off, where predicting no shift gives 0.29, though the three came out in the measured order. From the stack with no layer, which wasn't the check's zero, they were 0.20 V off. The measured values were interpolated or scaled from other doses, and the other elements and quantities are unchecked at this one. No measured shift was compared for B. No measured shift was compared for Ba.", "limits": "There is no silicon channel, gate metal or fixed charge, and the layer was put at the interface by hand. The potentials have no explicit long-range electrostatics. PET-MAD's energies favour large dipoles more than r²SCAN's do, so it probably exaggerates differences between layers. The slab's free faces can set its gap. The melt's height is fixed by an assumed volume for each oxide, which the added thickness mostly repeats.", "note": "This is one small glass. Its step scatters from glass to glass by 0.6 to 1.2 V, depending on the layer, so only the mean of many is a prediction. A state's shares are as the DFT code divides it among the atoms, and another division would give other shares.", "zero_of_the_shifts": "The blank only adds HfO₂ to HfO₂, which should shift nothing, yet its vacuum step lies 0.41 ± 0.05 V from that of the stack with no layer, for an unknown cause. So the zero of these shifts is unsure by about that much, and those from the blank were mostly more negative than the measured ones.", "threshold_shift_of_all_cells_V": {"mean": -1.171, "standard_error": 0.091, "cells": 126, "mean_from_the_stack_with_no_layer": -0.758}, "r2SCAN": {"vacuum_step_hafnia_less_silica_eV": -1.574, "slab_gap_eV": 3.973, "highest_filled_state_shares": {"O": 0.93, "Si": 0.02, "Hf": 0.0, "Ba": 0.01, "B": 0.04}, "lowest_empty_state_shares": {"O": 0.48, "Si": 0.01, "Hf": 0.39, "Ba": 0.12, "B": 0.01}, "threshold_shift_V": 0.104, "largest_force_left_eV_per_angstrom": 0.072, "dopants": {"B": {"effective_coordination_number": 2.93, "oxygen_bond_angstrom": 1.374, "share_of_its_oxygens_on_Si": 0.53, "share_of_its_oxygens_on_Hf": 0.24}, "Ba": {"effective_coordination_number": 4.81, "oxygen_bond_angstrom": 2.697, "share_of_its_oxygens_on_Si": 0.57, "share_of_its_oxygens_on_Hf": 0.3}}, "Si_O_Si_bridges": 39, "oxygens_on_one_Si": 18, "O_O_bonds": 0}, "structure_from_the_learned_potentials": {"cell_angstrom": [10.5, 10.5, 30.0], "elements": "O O O O O Si Si O Si Si Si O Si Si O O O Si O Si Si O O Si Si Si O O O O O Si O O O O O O O O Si O O O Si O O O O O O O O Si O O O Si Si O Si Si Si O Si O Si O O O O O Hf O O O Hf O Hf O O O O O O O Hf O O O Hf Hf O O O O Hf O O O O O O Hf Hf O Hf O Hf O O Hf O O Hf Hf O O Hf O Hf O Hf O Hf O Hf O O Hf O Hf O O Hf O O O O O O O Hf Hf Ba O O O O O O B O O B Ba O B B Ba O O O B B Ba O Ba O Ba O", "tags": "101011000000111100101101001100010011001110100001010111001011010010110110211222221212112212212221212111111112222111222112211211122212121221211211111111111111111111111111111", "positions_angstrom": [[9.346, 7.416, 9.86], [6.463, 9.793, 5.024], [8.833, 3.735, 19.132], [7.145, 3.904, 5.405], [5.664, 1.176, 14.272], [9.32, 0.793, 8.777], [5.062, 9.721, 5.862], [4.737, 3.018, 5.948], [2.286, 0.317, 5.942], [1.471, 7.931, 7.211], [6.609, 5.971, 8.298], [3.157, 4.156, 7.678], [3.329, 4.658, 13.465], [9.445, 3.999, 17.592], [1.179, 8.145, 8.814], [2.929, 1.228, 14.17], [5.326, 6.929, 7.923], [5.747, 4.28, 6.14], [1.839, 4.046, 13.372], [3.699, 2.698, 7.138], [0.056, 8.543, 9.967], [6.291, 9.621, 9.813], [3.79, 0.089, 5.306], [4.265, 2.033, 14.399], [8.681, 3.822, 5.973], [6.807, 9.943, 8.292], [9.885, 10.002, 9.556], [4.473, 3.629, 10.637], [4.597, 8.189, 5.753], [6.177, 4.528, 7.691], [0.676, 4.201, 8.317], [4.001, 2.214, 9.885], [8.748, 3.639, 7.593], [8.982, 10.395, 5.085], [2.389, 2.543, 9.675], [6.984, 6.035, 9.858], [1.889, 9.407, 6.654], [8.011, 6.479, 7.577], [9.738, 2.2, 9.527], [7.71, 0.789, 8.581], [2.143, 4.017, 8.945], [4.516, 2.015, 8.357], [5.726, 9.8, 12.377], [9.978, 0.842, 7.301], [9.97, 1.032, 5.686], [5.452, 10.163, 7.402], [8.366, 7.775, 5.262], [7.008, 1.386, 11.316], [2.732, 6.909, 6.959], [0.628, 8.603, 11.45], [0.962, 0.732, 5.078], [1.872, 7.351, 16.404], [3.317, 5.736, 14.73], [2.031, 5.854, 15.829], [9.45, 2.54, 5.326], [2.49, 1.681, 6.816], [8.4, 6.141, 12.051], [7.912, 9.303, 5.603], [5.989, 0.227, 11.04], [4.436, 0.904, 10.736], [9.066, 6.73, 6.317], [8.527, 6.17, 10.473], [4.341, 6.862, 6.613], [4.889, 5.607, 5.708], [5.839, 10.006, 14.023], [9.337, 5.275, 5.635], [9.713, 3.689, 8.872], [7.203, 9.528, 14.76], [0.046, 7.358, 6.647], [2.627, 5.09, 10.076], [9.195, 4.703, 10.025], [7.828, 9.237, 7.237], [9.63, 9.402, 23.436], [0.646, 9.293, 17.288], [4.09, 7.83, 19.408], [0.242, 0.652, 23.156], [6.961, 7.651, 24.527], [5.81, 2.402, 24.966], [4.37, 2.4, 23.446], [3.002, 9.393, 24.908], [9.35, 7.776, 19.286], [0.557, 5.902, 24.972], [10.346, 2.634, 17.483], [5.81, 5.905, 24.966], [6.888, 6.02, 21.089], [9.33, 2.35, 21.284], [6.962, 4.152, 24.532], [3.0, 5.896, 24.92], [9.353, 5.84, 21.157], [0.243, 4.15, 23.159], [9.627, 2.402, 23.438], [2.684, 7.665, 20.847], [2.964, 0.65, 22.961], [5.49, 4.15, 23.15], [3.001, 2.392, 24.925], [4.105, 5.842, 21.204], [9.628, 5.902, 23.435], [4.088, 2.452, 21.211], [0.558, 2.399, 24.976], [6.571, 7.772, 19.203], [6.827, 2.298, 21.004], [6.62, 0.505, 19.211], [10.075, 5.463, 17.664], [5.387, 2.303, 19.554], [5.388, 6.126, 19.672], [1.368, 7.601, 19.264], [0.227, 9.365, 19.38], [5.491, 7.648, 23.14], [4.373, 5.898, 23.445], [2.967, 7.638, 22.96], [8.249, 2.406, 24.904], [8.04, 7.713, 20.805], [9.398, 9.426, 21.263], [1.548, 2.33, 21.154], [1.71, 7.647, 24.545], [1.708, 4.147, 24.552], [8.218, 4.152, 22.947], [4.24, 2.568, 15.984], [2.557, 4.105, 20.86], [8.217, 0.656, 22.947], [6.958, 0.652, 24.529], [6.154, 4.228, 19.575], [2.711, 0.669, 20.822], [8.249, 9.402, 24.896], [0.135, 6.053, 19.552], [0.938, 4.134, 19.565], [8.025, 0.581, 20.829], [2.965, 4.14, 22.968], [0.559, 9.4, 24.973], [4.374, 9.398, 23.438], [1.592, 9.431, 20.945], [1.71, 0.648, 24.547], [1.352, 0.744, 19.184], [0.246, 7.652, 23.151], [7.791, 4.148, 20.854], [5.81, 9.402, 24.959], [8.25, 5.906, 24.899], [4.096, 9.463, 21.366], [8.22, 7.65, 22.944], [6.832, 9.393, 21.191], [1.616, 5.929, 21.102], [5.488, 0.652, 23.144], [0.071, 2.298, 19.66], [5.368, 9.43, 19.804], [7.935, 0.809, 16.898], [4.097, 0.586, 19.31], [3.776, 5.416, 12.096], [9.304, 0.544, 19.217], [4.518, 5.644, 17.816], [6.048, 4.094, 15.78], [9.979, 3.78, 13.71], [5.445, 3.066, 16.481], [4.569, 9.204, 14.603], [0.721, 5.395, 14.983], [7.342, 4.658, 15.904], [9.237, 7.536, 13.923], [5.957, 2.447, 17.552], [0.61, 4.352, 13.987], [3.651, 4.717, 10.907], [5.414, 7.229, 15.864], [4.405, 3.444, 13.576], [2.428, 4.805, 17.035], [8.265, 3.792, 16.488], [3.493, 4.76, 17.923], [1.109, 8.559, 16.194], [1.869, 1.176, 16.554], [3.533, 3.831, 18.974], [2.566, 9.538, 12.777], [0.916, 8.991, 14.939], [7.845, 3.46, 12.388], [7.574, 5.869, 15.427]]}, "structure_after_r2SCAN": {"cell_angstrom": [10.5, 10.5, 30.0], "elements": "O O O O O Si Si O Si Si Si O Si Si O O O Si O Si Si O O Si Si Si O O O O O Si O O O O O O O O Si O O O Si O O O O O O O O Si O O O Si Si O Si Si Si O Si O Si O O O O O Hf O O O Hf O Hf O O O O O O O Hf O O O Hf Hf O O O O Hf O O O O O O Hf Hf O Hf O Hf O O Hf O O Hf Hf O O Hf O Hf O Hf O Hf O Hf O O Hf O Hf O O Hf O O O O O O O Hf Hf Ba O O O O O O B O O B Ba O B B Ba O O O B B Ba O Ba O Ba O", "tags": "101011000000111100101101001100010011001110100001010111001011010010110110211222221212112212212221212111111112222111222112211211122212121221211211111111111111111111111111111", "positions_angstrom": [[9.314, 7.394, 9.837], [6.463, 9.793, 5.024], [8.92, 3.38, 18.786], [7.145, 3.904, 5.405], [5.752, 1.011, 14.178], [9.315, 0.78, 8.776], [5.062, 9.721, 5.862], [4.737, 3.018, 5.948], [2.286, 0.317, 5.942], [1.471, 7.931, 7.211], [6.609, 5.971, 8.298], [3.157, 4.156, 7.678], [3.427, 4.484, 13.29], [9.57, 3.668, 17.264], [1.17, 8.141, 8.814], [3.045, 1.027, 13.925], [5.326, 6.929, 7.923], [5.747, 4.28, 6.14], [1.953, 3.873, 13.082], [3.699, 2.698, 7.138], [0.023, 8.512, 9.953], [6.286, 9.559, 9.785], [3.79, 0.089, 5.306], [4.346, 1.871, 14.192], [8.681, 3.822, 5.973], [6.807, 9.943, 8.292], [9.862, 9.978, 9.548], [4.526, 3.641, 10.538], [4.597, 8.189, 5.753], [6.177, 4.528, 7.691], [0.676, 4.201, 8.317], [4.015, 2.208, 9.877], [8.748, 3.639, 7.593], [8.982, 10.395, 5.085], [2.401, 2.556, 9.683], [6.972, 6.018, 9.856], [1.889, 9.407, 6.654], [8.011, 6.479, 7.577], [9.738, 2.187, 9.524], [7.699, 0.792, 8.59], [2.148, 4.021, 8.943], [4.516, 2.015, 8.357], [5.623, 9.65, 12.308], [9.978, 0.842, 7.301], [9.97, 1.032, 5.686], [5.452, 10.163, 7.402], [8.366, 7.775, 5.262], [7.07, 1.197, 11.371], [2.732, 6.909, 6.959], [0.572, 8.527, 11.447], [0.962, 0.732, 5.078], [1.879, 7.059, 16.187], [3.388, 5.481, 14.604], [2.055, 5.563, 15.634], [9.45, 2.54, 5.326], [2.49, 1.681, 6.816], [8.406, 6.063, 12.032], [7.912, 9.303, 5.603], [5.979, 0.135, 11.028], [4.478, 0.904, 10.721], [9.066, 6.73, 6.317], [8.515, 6.138, 10.458], [4.341, 6.862, 6.613], [4.889, 5.607, 5.708], [5.876, 9.842, 13.944], [9.337, 5.275, 5.635], [9.72, 3.673, 8.862], [7.294, 9.356, 14.558], [0.046, 7.358, 6.647], [2.66, 5.112, 10.046], [9.193, 4.686, 10.002], [7.828, 9.237, 7.237], [9.71, 9.055, 23.094], [0.654, 8.986, 17.038], [4.178, 7.483, 19.057], [0.323, 0.305, 22.815], [7.042, 7.305, 24.185], [5.89, 2.055, 24.624], [4.451, 2.053, 23.105], [3.082, 9.047, 24.567], [9.438, 7.416, 18.978], [0.638, 5.556, 24.63], [10.467, 2.299, 17.162], [5.891, 5.558, 24.624], [6.964, 5.684, 20.76], [9.402, 2.022, 20.951], [7.043, 3.806, 24.19], [3.081, 5.55, 24.578], [9.43, 5.481, 20.828], [0.324, 3.804, 22.818], [9.708, 2.056, 23.097], [2.778, 7.326, 20.508], [3.045, 0.304, 22.619], [5.571, 3.803, 22.808], [3.082, 2.046, 24.583], [4.188, 5.492, 20.861], [9.709, 5.556, 23.093], [4.17, 2.094, 20.881], [0.639, 2.053, 24.634], [6.66, 7.421, 18.843], [6.9, 1.959, 20.673], [6.695, 0.184, 18.868], [10.179, 5.135, 17.364], [5.467, 1.965, 19.214], [5.475, 5.777, 19.346], [1.452, 7.282, 18.961], [0.294, 9.033, 19.118], [5.572, 7.302, 22.799], [4.454, 5.551, 23.104], [3.048, 7.291, 22.619], [8.33, 2.059, 24.562], [8.107, 7.366, 20.465], [9.472, 9.084, 20.928], [1.626, 1.982, 20.843], [1.791, 7.301, 24.204], [1.789, 3.8, 24.21], [8.298, 3.805, 22.605], [4.285, 2.458, 15.753], [2.634, 3.751, 20.538], [8.298, 0.309, 22.605], [7.039, 0.306, 24.188], [6.247, 3.889, 19.252], [2.802, 0.327, 20.489], [8.33, 9.056, 24.555], [0.23, 5.72, 19.246], [1.023, 3.793, 19.261], [8.089, 0.253, 20.486], [3.046, 3.793, 22.626], [0.64, 9.053, 24.631], [4.455, 9.052, 23.096], [1.681, 9.09, 20.658], [1.791, 0.301, 24.206], [1.432, 0.392, 18.894], [0.326, 7.306, 22.81], [7.878, 3.801, 20.516], [5.891, 9.055, 24.618], [8.33, 5.559, 24.557], [4.194, 9.12, 21.013], [8.3, 7.303, 22.602], [6.908, 9.049, 20.832], [1.704, 5.591, 20.783], [5.569, 0.305, 22.803], [0.16, 1.958, 19.343], [5.455, 9.09, 19.44], [8.084, 0.619, 16.544], [4.167, 0.241, 18.948], [3.893, 5.395, 12.024], [9.384, 0.224, 18.904], [4.582, 5.254, 17.512], [6.174, 3.879, 15.518], [10.123, 3.433, 13.464], [5.544, 2.863, 16.209], [4.65, 9.054, 14.631], [0.786, 5.112, 14.734], [7.481, 4.414, 15.633], [9.348, 7.515, 13.764], [6.065, 2.166, 17.228], [0.716, 4.081, 13.729], [3.722, 4.73, 10.824], [5.528, 6.927, 15.669], [4.497, 3.26, 13.335], [2.427, 4.507, 16.831], [8.401, 3.49, 16.141], [3.545, 4.386, 17.635], [1.195, 8.288, 15.973], [2.053, 0.766, 16.316], [3.611, 3.424, 18.653], [2.704, 9.289, 12.626], [1.124, 8.805, 14.734], [7.945, 3.337, 12.258], [7.717, 5.645, 15.22]]}, "run_times": ["melt and quench of 2 cells with the learned potential PET-MAD, 64 runs (171 atoms): 2,115 to 7,243 s each on 4 vCPUs (AMD EPYC, Intel Xeon).", "r²SCAN relaxation, 126 runs (171 atoms): 145 to 894 s each on 16 vCPUs (AMD EPYC, Intel Xeon).", "HSE06 single point, 4 runs (171 atoms): 556 to 896 s each on 16 vCPUs (AMD EPYC, Intel Xeon)."]}